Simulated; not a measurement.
{"formula": "AgBiSe2", "space_group": "R-3m", "property": "point defect", "of": {"defect": "Se vacancy"}, "method": {"name": "DD-RSH-CAM supercell at one k-point, with the atoms held where r²SCAN left them after a search in PBEsol, and corrected for its size", "program": "VASP 6.6.1, with our DFT code for the band gap and the permittivities, our DFT code for the step to the valence-band top, and pydefect 0.10.1 for the correction", "known_error": "Seven anion vacancies' levels were 0.2 eV from measured ones on average. Any check of this hybrid's levels against measurement, here or in the notes, used r²SCAN's step from the supercell's highest filled level to the valence-band top. None was repeated with the hybrid's own step, which is used here. That step is calculated in our DFT code, and is taken to be the same in VASP."}, "notes": ["Charges from +2 to 0 were calculated, in a supercell of 48 atoms whose images lie 10.9 Å apart. There, at one mean-value k-point, away from Γ, VASP relaxed eight defect structures with PBEsol, and then, with r²SCAN, the best at each charge that the defect held. A relaxation stops, often at its first step in the second functional, once it is predicted to gain under 4 meV more in the first or 8 meV in the second, and that gain is counted. One that runs out of steps may have up to 50 meV left. The size correction (after Kumagai and Oba) uses a static permittivity of 41 to 105 by axis.", "Only the nearest neighbours are listed, so longer bonds may be left out.", "The remaining notes are on the crystal's structure and ground state.", "A measured crystal that otherwise matches it is reported with a distortion to a lower symmetry, which the calculated one lacks.", "r²SCAN puts Cu's and Ag's filled d levels too high, so such a compound's gap is typically 0.6 to 1.1 eV too narrow, and can close.", "With spin–orbit coupling a gap in r²SCAN is usually too narrow, so it needn't be nearer the real one than the gap without."], "caution": "Some of these results are doubtful; see the notes after them.", "structure": {"cell": {"a": 4.171, "c": 19.801}, "sites": [["Ag", "3a", 0, 0, 0], ["Bi", "3b", 0, 0, 0.5], ["Se", "6c", 0, 0, 0.2538]], "relaxed_in": "r²SCAN", "starting_structure": "a measured one from the Crystallography Open Database"}, "values": {"host_band_gap_eV": 0.68, "stable_charges": [2, 0], "further_charges_may_be_stable": true, "transition_levels": [{"charges": "+2/0", "above_valence_band_eV": 0.43, "below_conduction_band_eV": 0.25}]}, "ground_state": {"method": "r²SCAN", "program": "our DFT code", "energy_above_hull_meV_per_atom": 0, "magnetic_order": "none"}, "notes_on_the_results": {"notes": ["VASP then ran DD-RSH-CAM on three of the defect's structures and on the perfect cell, with the atoms held. Those are the states that were stable in r²SCAN or might become so, and the hybrid hasn't tested any other charge. The valence-band top is the perfect cell's highest level, moved by DD-RSH-CAM's own step from its k-point to the true top, and the gap of 0.7 eV is DD-RSH-CAM's by our DFT code. These values leave out spin–orbit coupling, which narrows the ground state's gap by 0.28 eV. The step from the perfect cell's highest filled level to the valence-band top is 0.51 eV, by two DD-RSH-CAM runs in our DFT code on r²SCAN's structures: the perfect supercell at its one k-point, and the crystal's own cell on a k-mesh. Having only one k-point shifts that level, usually downwards through the exact exchange, and counting the step from it cancels that error. DD-RSH-CAM's share of exact exchange falls from 100% at short range to 5% at long range, which is the inverse of the crystal's electronic permittivity, and is half way between at 0.4 Å.", "As the Fermi level rises through the gap, the defect's charge goes from +2 to 0. (+2/0) lies 0.43 eV above the valence-band top and 0.25 eV below the conduction-band bottom. It takes more than one electron at once, but there the charge +1 lies 0.05 eV higher, so near that a negative U isn't shown. No negative state was found to be stable in the gap.", "Counting from the valence-band top, the study from r²SCAN's energies, in HSE06's gap of 0.7 eV, has (+2/0) at 0.30 eV. That puts (+2/0) 0.43 eV below HSE06's conduction-band bottom.", "At a charge of +2, its 3 nearest Ag (at first 2.88 Å away) move about 0.15 Å outwards, and its 3 nearest Bi (at first 2.96 Å away) move about 0.1 Å outwards. At a charge of 0, one Ag atom nearby moves 1.1 Å towards the site, and then has 2 Ag at 2.84 to 2.87 Å, 4 Se at 2.86 to 3.25 Å and 2 Bi at 3.26 Å, while 2 other Ag atoms move 0.9 to 1.1 Å towards the site.", "No run was made at a negative charge, since the search stops where PBEsol shows no level of the defect's own for more electrons, so such a state isn't ruled out.", "The remaining notes are on the crystal's structure and ground state.", "The crystal's relaxation began in space group P-3m1 with 12 atoms in the primitive cell, and ended within 0.03 Å of the higher symmetry of space group R-3m.", "Learned potentials relaxed some other structures of this formula and put them higher, and DFT didn't calculate them, so one may still be lower."]}, "run_times": {"this_property": ["Our DFT code, r²SCAN DFPT permittivity and Born charges with their ground state (4 atoms, 256 k-points, 1,372-point k-mesh for the density and further k-points of its own for the field's response): 2.6 min on 4 vCPUs (AMD EPYC).", "Our DFT code, RPA@r²SCAN dielectric matrix at one q-point with its ground state (4 atoms, 4 k-points, 892 empty bands, 150 eV screening cutoff): 10 s on 4 vCPUs (AMD EPYC).", "Our DFT code, DD-RSH-CAM single point, 2 runs (4 atoms, 196 k-points): 24 to 29 s each on 16 vCPUs (AMD EPYC).", "Our DFT code, DD-RSH-CAM's screened stand-in single point with band energies (4 atoms, 196 k-points, bands at 7 k-points): 84 s on 16 vCPUs (AMD EPYC).", "Our DFT code, HSE06 single point with band energies (4 atoms, 196 k-points, bands at 7 k-points): 80 s on 16 vCPUs (AMD EPYC).", "Our DFT code, HSE06 single point (4 atoms, 196 k-points): 23 s on 16 vCPUs (AMD EPYC).", "Our DFT code, r²SCAN single point with band energies (4 atoms, 196 k-points, bands at 4 k-points): 7 s on 4 vCPUs (AMD EPYC).", "Our DFT code, r²SCAN DFPT Γ-point phonons, permittivity and Born charges with their ground state (4 atoms, 256 k-points, 1,372-point k-mesh for the density and further k-points of its own for the field's response): 53 s on 16 vCPUs (AMD EPYC).", "pydefect, finite-size charge corrections, 9 runs: 2 to 3 s each on 4 vCPUs, summing to 21 s.", "Our DFT code, DD-RSH-CAM single point of the perfect supercell for the step to the valence-band top (48 atoms, 1 k-point): 55 s on 16 vCPUs (Intel Xeon).", "Our DFT code, DD-RSH-CAM single point with band edges for the step to the valence-band top (4 atoms, 196 k-points): 35 s on 16 vCPUs (Intel Xeon).", "Its runs, timed or not, include those on the perfect crystal, and the semilocal search for the defect's structures."]}}